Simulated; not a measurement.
{"formula": "La4Ag2N", "space_group": "I4/mmm", "property": "plasma frequency and Fermi velocity", "method": {"name": "r²SCAN", "program": "The DFT code and BoltzTraP2 26.3.1", "known_error": "In our tests on 28 metals, its plasma frequencies missed the measured ones by 13% in the median and were mostly too high, most of all in the magnets Fe and FeSn, at 1.7 and 2.6 times the measured."}, "notes": ["BoltzTraP2 interpolated the bands from 625 irreducible k-points. The sums over the Fermi surface are at 300 K, without spin–orbit coupling. The plasma frequency is Drude's, unscreened. All electrons are taken to have one mean free path λ, which isn't calculated. Correlations that make electrons heavier are left out.", "These are the figures of the magnetic order that is given, and can change much with that order."], "caution": "The crystal's structure or ground state is in some doubt; see the notes after the results.", "values": {"plasma_frequency_eV": 2.94, "rms_fermi_velocity_1e5_m_per_s": 3.11, "resistivity_times_mean_free_path_1e-16_ohm_m2": 20.5, "lowest_plasma_frequency_eV": 1.95, "highest_plasma_frequency_eV": 3.33, "resistivity_times_mean_free_path_along_best_axis_1e-16_ohm_m2": 16.7, "resistivity_times_mean_free_path_along_worst_axis_1e-16_ohm_m2": 37.0, "spin_polarisation_of_current_percent": 0}, "structure": {"cell": {"a": 5.133, "c": 14.971}, "sites": [["La", "4c", 0, 0.5, 0], ["La", "4e", 0, 0, 0.1728], ["Ag", "4e", 0, 0, 0.372], ["N", "2a", 0, 0, 0]], "relaxed_in": "r²SCAN", "starting_structure": "a calculated one from the Alexandria database"}, "ground_state": {"method": "r²SCAN", "program": "dft", "energy_above_hull_meV_per_atom": 60, "magnetic_order": "ferromagnetic", "kind_of_order_is_decided_in_this_method": false}, "notes_on_the_results": {"notes": ["The plasma frequency is 3.33 eV in the ab plane and 1.95 along c, with a root mean square of 2.94.", "The resistivity times λ is 16.7 × 10⁻¹⁶ Ω m² in the ab plane and 37.0 along c, with a harmonic mean of 20.5.", "The mean plasma frequency is 2.08 eV for the majority spin and 2.08 eV for the minority spin, which add in squares. In these sums the two spins have 0.45 and 0.52 states per eV and atom, with root-mean-square velocities of 3.23 and 3.01 × 10⁵ m/s. With one relaxation time, the current's spin polarisation is 0%.", "The remaining notes are on the crystal's structure and ground state.", "Another structure of this formula, one from Alexandria in space group C2/m, lies 46 meV per atom below the crystal.", "DFT often gives a metal weak moments that the real one lacks, so this one's may not be real."]}, "run_times": {"this_property": ["r²SCAN single point with band energies, 7 runs (7 atoms, 512 k-points, spin-polarised): from 23 s (bands at 46 k-points) to 38 s (bands at 320 k-points) on 16 vCPUs, summing to 3.8 min.", "BoltzTraP2, band interpolation and Boltzmann transport, 4 runs (7 atoms, 14 bands): from 4 s (46 irreducible k-points) to 11 s (625 irreducible k-points) on 4 vCPUs (AMD EPYC), summing to 26 s.", "Together these used 62 vCPU-minutes."]}}